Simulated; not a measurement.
{"reaction": "[BMe2F]2 → 2 BMe2F", "what": "Splitting the dimer of fluorodimethylborane, in the gas", "ligands": {"Me": "methyl"}, "about": "Each species is calculated as one uncharged molecule in vacuum, in its lowest form found, whatever its form in a real solid, liquid or vapour. Molecules are chosen to fill series, and some have never been made.", "series": ["Splitting the dimer of MMe2F, in the gas", "Splitting the dimer of BFZ2, in the gas", "Splitting the dimer of BMe2Z, in the gas"], "method": {"program": "The DFT code, in Gaussian basis sets, with all electrons and scalar relativity (X2C).", "structures": "Shapes, conformers and spins were searched with the learned potential OrbMol-v2. The lowest few of each spin were then relaxed in PBE0-D3(BJ), which also gave the harmonic vibrations. That used x2c-TZVPPall on C and H, and the energies' basis on other atoms.", "energies": "Single points on those structures, each with a search for lower electronic states, in x2c-TZVPPall (quadruple zeta from K on) with added diffuse functions, and with no counterpoise correction. Open shells are unrestricted, and so is a singlet where that lowers it. Each species has the spin that is lowest in ωB97M-V, which is the main method. ωB97M(2) is a double hybrid.", "CCSD(T)": "On restricted Hartree–Fock orbitals, in x2c-TZVPPall, plus MP2's change on going to x2c-QZVPPall with added diffuse functions. Hf to Hg instead have cc-pwCVTZ-PP and cc-pwCVQZ-PP, with core potentials. The valence is correlated, with any shells just under it, and the rest is frozen. It isn't extrapolated to a complete basis.", "thermal_terms": "An ideal gas at 1 bar, of rigid rotors with PBE0-D3(BJ)'s unscaled harmonic vibrations. The entropy of modes under about 100 cm⁻¹ is damped by Grimme's formula. Only one conformer counts, so entropies and free energies of floppy molecules are rough. All the methods share these terms, and the spin–orbit shift.", "charges_and_bond_orders": "Intrinsic charges and spin populations come from the DFT code's own form of intrinsic atomic orbitals, and bond orders are Wiberg–Mayer indices in similar orbitals.", "spin_orbit_coupling": "Only degenerate radicals' first-order lowering is counted, from their PBE0 orbitals, or for a free atom from the DFT code's built-in PBE atom."}, "check_against_measurements": "This reaction counts as unchecked, as the check had too few cases like it. On 20 measured enthalpies of splitting dimers (halides of Li, Na, K, Al, Ga, In, Sn and Fe, and Al2Me6), ωB97M-V is off by a mean of 5 kJ/mol (3.1%), and passes the marks that were set beforehand.", "check_of_the_search": "Of 139 random reactions that were searched again, with 2.5 times the effort and other random starts, 0 of 263 species and 2 of 32 saddles came out over 4 kJ/mol lower. The largest fall in a barrier was 41 kJ/mol (13%). The reaction enthalpies moved by a mean of 0.1 kJ/mol (0.04%). That leaves out 1 whose repeat hadn't ended.", "products_less_reactants": {"enthalpy_at_298_K_kJ_per_mol": {"ωB97M-V": 11.9, "PBE0-D3(BJ)": 9.5, "r²SCAN-D4": 12.4, "ωB97M(2)": 10.6, "CCSD(T)": 11.9}, "agreement": "The 5 values agree on its sign. They span 3 kJ/mol, or 25% of ωB97M-V's.", "its_parts_kJ_per_mol": {"ωB97M-V electronic energy": 16.9, "spin–orbit shift": 0.0, "PBE0-D3(BJ) zero-point energy": -1.9, "heating to 298 K": -3.1}, "PBE0-D3(BJ)_entropy_at_298_K_J_per_mol_K": 132, "ωB97M-V_Gibbs_energy_at_1_bar_kJ_per_mol": {"298 K": -28, "500 K": -59, "700 K": -90}, "D3(BJ)_dispersion's_part_of_PBE0's_value_kJ_per_mol": 8.4}, "ceilings_on_the_rate": {"method": "A rough ceiling, as no path was searched: the equilibrium constant, times the rate at which the two products would rejoin if every collision of hard spheres 5 Å across did so, and at most kT/h. A barrier to rejoining, a change of spin or the need to line up makes the real rate lower, perhaps by powers of ten. It's the forward rate alone, in the high-pressure limit, so a small molecule at a reactor's pressure can be far slower, and a surface far faster. The rates aren't checked against measurements, and an error of 10 kJ/mol changes one 8-fold at 300 °C. The methods share their entropies, whose error can be tenfold too, and isn't in the spread.", "200 °C": "In every method it's at the cap that kT/h sets, 10^13.0 per s, so the energies don't limit it.", "300 °C": "In every method it's at the cap that kT/h sets, 10^13.1 per s, so the energies don't limit it.", "400 °C": "In every method it's at the cap that kT/h sets, 10^13.1 per s, so the energies don't limit it."}, "species": [{"species": "[BMe2F]2", "name": "fluorodimethylborane dimer", "formula": "C4H12B2F2", "spin": "singlet", "starts_relaxed": {"by the learned potential": 48, "by DFT, until clearly higher": 4}, "in_PBE0-D3(BJ)": {"bonds_to_the_centre": [{"ligand": "Me", "count": 4, "distances_Å": {"B–C": 1.56}, "bond_order": 1.02, "relaxed_force_constant_N_per_m": 382, "ligand's_intrinsic_charge_e": -0.14}, {"ligand": "F", "count": 2, "distances_Å": {"B–F": 1.345}, "bond_order": 0.98, "relaxed_force_constant_N_per_m": 578, "ligand's_intrinsic_charge_e": -0.35}], "angles_degrees": {"C–B–C": [125], "C–B–F": [117]}, "distance_between_the_centres_Å": 3.413, "bond_order_between_the_centres": 0.0, "centre's_charge_e": {"intrinsic": 0.63, "Bader": 2.17}, "dipole_moment_D": 0.03, "highest_filled_level_eV": -8.64, "orbital_gap_eV": 8.41, "zero_point_energy_kJ_per_mol": 418.8, "entropy_at_298_K_J_per_mol_K": 478, "strongest_harmonic_infrared_bands_[cm⁻¹,km/mol]": [[951, 118], [1185, 115], [1280, 175], [1335, 399], [1355, 382]], "atoms_Å": "B 0.000 0.000 0.000; C -0.893 -0.042 1.278; H -0.506 -0.717 2.043; H -1.935 -0.287 1.066; H -0.877 0.963 1.717; C 1.547 -0.201 -0.029; H 2.028 0.135 0.890; H 1.752 -1.276 -0.113; H 2.019 0.284 -0.885; F -0.615 0.215 -1.176; B -0.384 3.136 -1.292; C 0.544 3.151 -2.545; H 0.208 3.855 -3.308; H 1.591 3.343 -2.305; H 0.489 2.155 -3.002; C -1.927 3.364 -1.306; H -2.387 3.068 -2.250; H -2.116 4.439 -1.189; H -2.433 2.860 -0.482; F 0.193 2.924 -0.096"}}, {"species": "BMe2F", "name": "fluorodimethylborane", "formula": "C2H6BF", "spin": "singlet", "starts_relaxed": {"by the learned potential": 16, "by DFT, until clearly higher": 1}, "in_PBE0-D3(BJ)": {"bonds_to_the_centre": [{"ligand": "Me", "count": 2, "distances_Å": {"B–C": 1.562}, "bond_order": 1.01, "relaxed_force_constant_N_per_m": 379, "ligand's_intrinsic_charge_e": -0.15}, {"ligand": "F", "count": 1, "distances_Å": {"B–F": 1.338}, "bond_order": 1.0, "relaxed_force_constant_N_per_m": 609, "ligand's_intrinsic_charge_e": -0.35}], "angles_degrees": {"C–B–C": [125], "C–B–F": [117, 118]}, "centre's_charge_e": {"intrinsic": 0.64, "Bader": 2.16}, "dipole_moment_D": 1.4, "highest_filled_level_eV": -8.7, "orbital_gap_eV": 8.48, "zero_point_energy_kJ_per_mol": 208.5, "entropy_at_298_K_J_per_mol_K": 305, "strongest_harmonic_infrared_bands_[cm⁻¹,km/mol]": [[956, 42], [1177, 78], [1286, 64], [1349, 412], [3145, 26]], "atoms_Å": "B 0.000 0.000 0.000; C 1.130 -0.659 -0.853; H 1.993 -0.005 -0.988; H 0.724 -0.857 -1.853; H 1.457 -1.623 -0.459; C -1.028 -0.779 0.881; H -0.557 -0.980 1.852; H -1.940 -0.213 1.077; H -1.283 -1.755 0.463; F -0.095 1.334 -0.031"}}], "notes_on_the_results": {"remarks": ["The lowest dimer found is a loose pair, with no bonded bridge."]}, "run_times": ["search over shapes, conformers and spins, with the learned potential OrbMol-v2, 2 runs (10 to 20 atoms): 29 to 108 s each on 4 vCPUs (AMD EPYC).", "PBE0-D3(BJ) relaxations and vibrations, in the DFT code (20 atoms): 152 s on 8 vCPUs (AMD EPYC).", "single points in four functionals, with PBE0's charges and bond orders, in the DFT code (20 atoms): 89 s on 8 vCPUs (AMD EPYC).", "PBE0-D3(BJ) relaxations and vibrations, in the DFT code (10 atoms): 60 s on 4 vCPUs (AMD EPYC).", "single points in four functionals, with PBE0's charges and bond orders, in the DFT code (10 atoms): 55 s on 4 vCPUs (AMD EPYC).", "CCSD(T) in a triple-zeta basis, and MP2 in a quadruple-zeta one, in the DFT code (20 atoms): 309 s on 16 vCPUs (AMD EPYC).", "CCSD(T) in a triple-zeta basis, and MP2 in a quadruple-zeta one, in the DFT code (10 atoms): 22 s on 8 vCPUs (AMD EPYC)."]}